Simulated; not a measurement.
{"formula": "Bi4O4Se3", "space_group": "Amm2", "property": "Bader charges", "method": {"name": "r²SCAN, with Bader's analysis of the density", "program": "our DFT code", "known_error": "In our tests on over 100 crystals, our DFT code's and VASP's mean charges of an element differed by 0.01 e in the median, and by about 0.3 e at most, in perchlorates, where our DFT code's match a calculation with all the electrons."}, "notes": ["Sites are numbered by element in the order of the structure's list, and are given only where an element's atoms differ by 0.05 e or more.", "A Bader charge is not an oxidation state: in a salt it's usually smaller, and in an alloy it also counts how the atoms share the space.", "Our own script averages the atoms' charges, and gives any maximum of the density on a bond between two like atoms of a non-metal or metalloid to those atoms.", "The values leave out spin–orbit coupling.", "The remaining notes are on the crystal's structure and ground state.", "The ground state's two gaps alone don't show whether spin–orbit coupling has inverted the bands.", "Without spin–orbit coupling, the gap in r²SCAN of a compound of Pb, Bi or Po can be far wider than the real one, as it is in PbTe and Bi₂Te₃.", "With spin–orbit coupling a gap in r²SCAN is usually too narrow, unless the bands are inverted, so it needn't be nearer the real one than the gap without."], "structure": {"cell": {"a": 8.379, "b": 3.923, "c": 13.283}, "sites": [["Bi", "2a", 0, 0, 0], ["Bi", "2b", 0.5, 0, 0.0165], ["Bi", "4c", 0.2324, 0, 0.6879], ["O", "2a", 0, 0, 0.5824], ["O", "2b", 0.5, 0, 0.612], ["O", "4c", 0.2402, 0, 0.0848], ["Se", "2a", 0, 0, 0.2968], ["Se", "4c", 0.3542, 0, 0.3516]], "relaxed_in": "r²SCAN", "starting_structure": "a calculated one, made by putting other elements into a structure from the Materials Project or the Crystallography Open Database and relaxing it with the learned potential PET-OMat"}, "values": {"mean_charges_e": {"Bi": 1.76, "O": -1.24, "Se": -0.69}, "charges_of_unlike_sites_e": {"Bi1": 1.83, "Bi2": 1.79, "Bi3": 1.72, "Se1": -0.92, "Se2": -0.58}, "mean_basin_volumes_Å3": {"Bi": 19.6, "O": 13.6, "Se": 28.5}}, "ground_state": {"method": "r²SCAN", "program": "our DFT code", "energy_above_hull_meV_per_atom": 49, "magnetic_order": "none"}, "run_times": {"this_property": ["Our DFT code, r²SCAN single point with Bader charges (11 atoms, 240 k-points): 40 s on 4 vCPUs (Intel Xeon)."]}}